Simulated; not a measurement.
{"formula": "YGaIrO6", "space_group": "P-31c", "property": "Mössbauer parameters", "of": {"nucleus": "193Ir"}, "method": {"name": "r²SCAN", "program": "dft", "known_error": "These runs use the DFT code's usual PAW data, as the ground state did."}, "notes": ["The hyperfine field rests on the calculated magnetic order, leaves out its orbital and dipolar parts, which can be as large, and isn't given as a value. It has hardly been tested at this nucleus, and may be several times off.", "Spin–orbit coupling is left out, which can move the gradients at and beside Ir. In our tests it moved some heavy elements' by next to nothing, and Bi's in Bi₂Se₃ by over half.", "The gradients are those of the magnetic state, whose order, uneven filling of the orbitals or slight distortion can give a site a gradient or an asymmetry that the structure's symmetry forbids.", "The gradient at Ir depends on how its open d shell is filled, which spin–orbit coupling, left out here, can change. In our tests on four salts of Fe with nearly degenerate d orbitals, the splittings were mostly 1.6 to 3 times too large.", "The remaining notes are on the crystal's structure and ground state.", "The magnetic orders were compared without spin–orbit coupling, which is strong on Ir, and can change which is lowest.", "r²SCAN can choose the wrong magnetic order, or give one to a crystal that really has none."], "caution": "The crystal's structure or ground state is in some doubt; see the notes after the results.", "structure": {"cell": {"a": 5.103, "c": 9.691}, "sites": [["Y", "2b", 0, 0, 0], ["Ga", "2c", "1/3", "2/3", 0.25], ["Ir", "2d", "2/3", "1/3", 0.25], ["O", "12i", 0.0074, 0.364, 0.6407]], "relaxed_in": "r²SCAN", "starting_structure": "a calculated one from the Alexandria database"}, "values": {"sites": {"Ir": {"isomer_shift_mm_per_s": 0.87, "quadrupole_splitting_mm_per_s": 0.54, "Vzz_1e21_V_per_m2": 3.41, "asymmetry": 0.36, "Vzz_axis": "along c", "contact_hyperfine_field_T": null}}}, "ground_state": {"method": "r²SCAN", "program": "dft", "energy_above_hull_meV_per_atom": 34, "magnetic_order": "antiferromagnetic", "kind_of_order_is_decided_in_this_method": null}, "notes_on_the_results": {"notes": ["The parameters are for atoms at rest. Velocities are for the γ ray of 73 keV. The splitting has the sign of eQVzz, for the ground level's tabulated quadrupole moment Q of +751 mb (Stone, IAEA, INDC(NDS)-0833, 2021).", "At Ir the calculation gives a contact hyperfine field of size 83.0 T.", "By Löwdin's projections in the DFT code, Ir's d orbitals hold 6.53 electrons, and dxy + dx²−y² − (dxz + dyz)/2 − dz² is −0.04, with z along the axis of Vzz. These counts move charge from anions to cations, so they compare only between sites with like neighbours, and to about 0.03 electron. A positive imbalance makes Vzz more positive, but uneven p orbitals, which aren't counted, often outweigh it.", "The isomer shift is against Ir metal, from the density at the nucleus by a straight line that is fitted to the measured shifts of 7 sites. So few sites make the known error itself unsure, and five of them are complex ions, which we calculated in salts of our own choice.", "The remaining notes are on the crystal's structure and ground state.", "The magnetic order is undecided, since the states that were compared may fill their orbitals differently.", "Without a U, the gap in r²SCAN of a compound with moments on an open d shell can be several times too narrow.", "We don't give a verdict on whether the magnetic order is decided, which is in doubt."]}, "run_times": {"this_property": ["r²SCAN single point with electric field gradients (36 atoms, 90 k-points, spin-polarised): 44 s on 16 vCPUs (Intel Xeon).", "r²SCAN single point (36 atoms, 90 k-points, spin-polarised): 41 s on 16 vCPUs (AMD EPYC).", "Together these used 23 vCPU-minutes."]}}